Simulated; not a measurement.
{"formula": "CaBr2·6H2O", "space_group": "P321", "property": "piezoelectric response", "method": {"name": "r²SCAN+rVV10, from the Berry phases and stresses of strained cells, the Born charges and the vibrations at Γ, at 0 K, with the response to a field in r²SCAN", "program": "dft", "known_error": "In our tests of r²SCAN on three crystals like wurtzite, d₃₃ was 2 to 20% from the measured one, and a soft crystal's coefficients, or those whose electrons' and atoms' parts largely cancel, can be much further off."}, "notes": ["The H nuclei's zero-point motion is left out, and can change the response greatly where a hydrogen bond is short or a group of atoms turns easily.", "The coefficients are the independent ones of one domain, in Voigt's notation, with x along a and y in the plane of a and b. e is for a held strain, and d for a free crystal. Both change sign in the inverted crystal.", "The remaining notes are on the crystal's structure and ground state.", "The gap in r²SCAN+rVV10 is typically 20 to 30% too narrow, by our tests."], "caution": "Some of these results are doubtful; see the notes after them.", "values": {"largest_longitudinal_e_C_per_m2": 0.01, "largest_longitudinal_d_pC_per_N": 0.5, "largest_shear_d_pC_per_N": 3.0, "size_of_hydrostatic_d_pC_per_N": 0.0, "largest_longitudinal_g_mV_m_per_N": 9.9, "largest_thickness_coupling_k2_percent": 0.0, "largest_shear_thickness_coupling_k2_percent": 0.1, "largest_clamped_film_e31f_C_per_m2": 0.04, "largest_harvesting_figure_GPa": 0.04, "e_C_per_m2": {"e11": -0.01, "e14": 0.04}, "d_pC_per_N": {"d11": -0.5, "d14": 3.0}, "elastic_constants_GPa": {"C11": 46.2, "C12": 28.1, "C13": 13.0, "C33": 38.5, "C44": 12.3, "C14": 0.5}}, "structure": {"cell": {"a": 8.053, "c": 3.903}, "sites": [["Ca", "1a", 0, 0, 0], ["O", "3e", 0.3015, 0, 0], ["O", "3f", 0.7952, 0, 0.5], ["H", "6g", 0.0968, 0.4229, 0.0984], ["H", "6g", 0.1097, 0.7759, 0.5286], ["Br", "2d", "1/3", "2/3", 0.4447]], "relaxed_in": "r²SCAN+rVV10", "starting_structure": "a measured one from the Crystallography Open Database"}, "ground_state": {"method": "r²SCAN+rVV10", "program": "dft", "energy_above_hull_meV_per_atom": 0, "magnetic_order": "none"}, "notes_on_the_results": {"notes": ["The longitudinal e is largest in size along a, at −0.01 C/m². Of that, −0.03 comes from the electrons with the atoms held, and +0.02 from the atoms' shifts.", "A plate's most nearly longitudinal thickness vibration has a coupling k² of under 0.1%, however the plate is cut. A shear thickness vibration's k² is up to 0.1%, with the normal along (x, y, z) = (0.00, −0.85, 0.53). Its motion is along (x, y, z) = (1.00, 0.00, 0.00), with an e of 0.02 C/m² in size and a stiffness at zero field of 9.6 GPa. The static permittivity along that normal is 6.6.", "In a film that its substrate holds in the plane, the transverse coefficient e₃₁,f, which is the charge on its faces for a stretch in the plane, is up to 0.04 C/m² in size, with the film's normal along a. The harvesting figure e₃₁,f²/ε is under 0.1 GPa.", "In size, the largest longitudinal d is 0.5 pC/N, along a. The largest voltage coefficient g of a plate with electrodes on its faces, which is d over the free crystal's permittivity, both along its normal, is 9.9 mV m/N, along a. The largest shear coefficient of any cut is 3.0 pC/N in size, with the field along (x, y, z) = (0.00, 0.99, 0.16), and the shear in the plane normal to the field. The crystal isn't polar, so an equal pressure on all sides gives no polarisation.", "No total e here reaches 0.1 C/m², and two programs' values can differ by 0.02 C/m², so e and the figures that follow from it are rough.", "The remaining notes are on the crystal's structure and ground state.", "Its volume ends 5% smaller than in the measured structure from which it began. The calculation leaves out thermal and zero-point expansion."]}, "run_times": {"this_property": ["r²SCAN+rVV10 finite-difference Γ-point phonons with their ground state (21 atoms, 45 k-points): 57 s on 16 vCPUs (AMD EPYC).", "r²SCAN DFPT permittivity and Born charges with their ground state (21 atoms, 45 k-points, further k-points of its own for the field's response): 13 s on 16 vCPUs (Intel Xeon).", "r²SCAN+rVV10 single point with Berry-phase polarisation, 5 runs (21 atoms, 63 k-points): 11 to 14 s each on 4 vCPUs (AMD EPYC), summing to 64 s.", "Together these used 23 vCPU-minutes."]}}